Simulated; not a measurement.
{"formula": "BaNbSbO6", "space_group": "P-31c", "property": "point defect", "of": {"defect": "N on O's site"}, "method": {"name": "HSE06 supercell at one k-point, with the atoms held where r²SCAN left them after a search in PBEsol, and corrected for its size", "program": "VASP 6.6.1, with our DFT code for the band gap and the permittivities, and pydefect 0.10.1 for the correction"}, "notes": ["Charges from +3 to −1 were calculated, in a supercell of 72 atoms whose images lie 10.7 Å apart. There, at one mean-value k-point, away from Γ, VASP relaxed 18 defect structures with PBEsol, and then, with r²SCAN, the best at each charge that the defect held. A relaxation stops, often at its first step in the second functional, once it is predicted to gain under 4 meV more in the first or 8 meV in the second, and that gain is counted. One that runs out of steps may have up to 50 meV left. The size correction (after Kumagai and Oba) uses a static permittivity of 12.2 to 15.5 by axis.", "The remaining notes are on the crystal's structure and ground state.", "In a wide-gap oxide of Ti, V, Nb, Ta, Mo or W, the gap in r²SCAN is typically 0 to 15% below the measured edge of absorption, by our tests."], "caution": "Some of these results are doubtful; see the notes after them.", "structure": {"cell": {"a": 5.368, "c": 11.401}, "sites": [["Ba", "2b", 0, 0, 0], ["Nb", "2c", "1/3", "2/3", 0.25], ["Sb", "2d", "2/3", "1/3", 0.25], ["O", "12i", 0.0012, 0.393, 0.6523]], "relaxed_in": "r²SCAN", "starting_structure": "a calculated one from the Alexandria database"}, "values": {"host_band_gap_eV": 4.21, "stable_charges": [3, 2, 1, 0, -1], "transition_levels": [{"charges": "+3/+2", "above_valence_band_eV": 0.26, "below_conduction_band_eV": 3.95}, {"charges": "+2/+1", "above_valence_band_eV": 1.64, "below_conduction_band_eV": 2.56}, {"charges": "+1/0", "above_valence_band_eV": 1.97, "below_conduction_band_eV": 2.24}, {"charges": "0/-1", "above_valence_band_eV": 2.1, "below_conduction_band_eV": 2.1}]}, "ground_state": {"method": "r²SCAN", "program": "our DFT code", "energy_above_hull_meV_per_atom": 47, "magnetic_order": "none"}, "notes_on_the_results": {"notes": ["VASP then ran HSE06 on five of the defect's structures and on the perfect cell, with the atoms held. Those are the states that were stable in r²SCAN or might become so, and the hybrid hasn't tested any other charge. The valence-band top is the perfect cell's highest level, moved by r²SCAN's step from its k-point to the true top, and the gap of 4.2 eV is HSE06's by our DFT code. These values leave out spin–orbit coupling, which hardly changes the ground state's gap.", "As the Fermi level rises through the gap, the defect's charge goes from +3 to +2, then +1, then 0, then −1. (+3/+2) lies 0.26 eV above the valence-band top and 3.95 eV below the conduction-band bottom. (+2/+1) lies 1.64 eV above the valence-band top and 2.56 eV below the conduction-band bottom. (+1/0) lies 1.97 eV above the valence-band top and 2.24 eV below the conduction-band bottom. (0/−1) lies 2.10 eV above the valence-band top and 2.10 eV below the conduction-band bottom.", "Counting from the valence-band top, the study from r²SCAN's energies, in the same gap, has (+3/+2) at 0.38 eV; (+2/+1) at 1.47 eV; (+1/0) at 1.86 eV; (0/−1) at 2.17 eV.", "At a charge of −1, it has 1 Nb at 1.90 Å, 1 Sb at 2.00 Å and 1 Ba at 2.74 Å, where O had 1 Sb at 1.99 Å, 1 Nb at 2.00 Å and 1 Ba at 2.73 Å. At a charge of 0, with one unpaired electron and 68% of the atoms' spin on one N, it has 1 Nb at 2.01 Å, 1 Sb at 2.02 Å, 1 O at 2.38 Å and 1 Ba at 2.88 Å, where O had 1 Sb at 1.99 Å, 1 Nb at 2.00 Å, 1 O at 2.51 Å and 1 Ba at 2.73 Å. At a charge of +1, it has 1 O at 1.39 Å, 1 Nb at 2.05 Å and 1 Sb at 2.06 Å, where O had 1 Sb at 1.99 Å, 1 Nb at 2.00 Å and 1 Ba at 2.73 Å (of which 1 Ba is now 5.08 Å away), and lies 2.4 Å off the site, and one O atom has moved 1.0 Å away from the defect's site. At a charge of +2, with one unpaired electron and 89% of the atoms' spin on one N and one O, it has 1 O at 1.32 Å, 1 Sb at 2.03 Å and 1 Nb at 2.04 Å, where O had 1 Sb at 1.99 Å, 1 Nb at 2.00 Å and 1 Ba at 2.73 Å (of which 1 Ba is now 4.44 Å away), and lies 1.7 Å off the site. At a charge of +3, it has 1 O at 1.21 Å and 1 Nb at 2.16 Å, where O had 1 Sb at 1.99 Å, 1 Nb at 2.00 Å and 1 Ba at 2.73 Å (of which 1 Ba is now 4.64 Å away and 1 Sb is now 2.21 Å away), and lies 2.0 Å off the site, and one O atom has moved 0.8 Å away from the defect's site.", "At a charge of +3 at least one starting structure didn't settle, or rearranged the whole cell, and is left out. That near the valence-band top, and at so high a charge, (+3/+2) may not lie in the gap at all, given the error of the correction for the cell's size.", "At a charge of +1 and +3 it has moved so far that it is really an interstitial beside a vacancy. Only the nearest neighbours are listed, so longer bonds may be left out.", "The charge 0 is stable by only 0.07 eV, which is within this method's error, so it may not be stable at all. In the study in r²SCAN, the last hole at a charge of +3 is bound hardly more deeply, if at all, than one that traps itself in the perfect crystal, which gains 0.80 eV with its self-interaction avoided. So it may belong or pass to the host, and that charge may not be stable. In such a compound of Nb, HSE06's gap may be too wide as well as too narrow, and the levels' depths err with it."], "on_the_method": {"known_error": "Only two deep acceptors' levels were checked, which were 0.06 and 0.13 eV deeper than measured."}}, "run_times": {"this_property": ["Our DFT code, r²SCAN single point (18 atoms, 48 k-points): 11 s on 4 vCPUs (AMD EPYC).", "Our DFT code, HSE06 single point (18 atoms, 32 k-points): 29 s on 16 vCPUs (AMD EPYC).", "Our DFT code, r²SCAN single point with band energies (18 atoms, 75 k-points, bands at 4 k-points): 9 s on 4 vCPUs (AMD EPYC).", "Our DFT code, r²SCAN DFPT Γ-point phonons, permittivity and Born charges with their ground state (18 atoms, 48 k-points, further k-points of its own for the field's response): 33 s on 16 vCPUs (AMD EPYC).", "pydefect, finite-size charge corrections, 23 runs: 2 to 3 s each on 4 vCPUs, summing to 58 s.", "Its runs, timed or not, include those on the perfect crystal, and the semilocal search for the defect's structures."]}}